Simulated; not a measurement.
{"material": "amorphous SiO₂/largely crystalline HfO₂ with an oxide layer of 75% Nd and 25% Dy", "family": "dipole layers between amorphous silica and largely crystalline hafnia", "design": {"dopant": "Dy", "codopant": "Nd", "share": 75}, "added_cations_1e14_per_cm2": {"Dy": 1.81, "Nd": 5.44}, "method": "Learned potentials made this structure. NEP89 quenched the two films, and PET-MAD relaxed them, and then, with every mass set to 25 u, melted the middle of the stack at 5000 K, held it at 3200 K for 4.5 ps, cooled it to 1400 K in 9 ps and then to 100 K, and relaxed it. r²SCAN in our DFT code at 500 eV (PAW, Γ point, dipole correction) then relaxed it for up to 12 steps, towards 0.12 eV/Å. Atoms tagged 0 stayed where the potentials put them, and those tagged 2 moved as one body. The undoped stacks' and crystalline oxides' values were calculated beforehand in our DFT code, with the same PAW files. A threshold shift is the vacuum step of a blank, which is the same stack with a layer of HfO₂, less this stack's. The learned potential is poor for open 4f shells, so it melted Y in place of Dy, and only the DFT relaxation tells the two apart. There Dy is trivalent, with its 4f electrons held in the core, so their levels are left out of the gap. The learned potential is poor for open 4f shells, so it melted La in place of Nd, and only the DFT relaxation tells the two apart. There Nd is trivalent, with its 4f electrons held in the core, so their levels are left out of the gap.", "check_against_measurements": "This method missed its check: for six elements, differences between mean shifts were 0.32 V off, where 0.25 was allowed and predicting no change gives 0.44. That supports a large change's direction, and not its size. The other quantities are unchecked. Measured with Dy alone, in other stacks: about −0.25 V from a 1 nm cap, of which an unknown share reached the interface (Van Elshocht et al., Journal of Vacuum Science and Technology B 27, 209, 2009). No measured shift was compared for Nd.", "limits": "There is no silicon channel, gate metal or fixed charge, and the layer was put at the interface by hand. The potentials have no explicit long-range electrostatics. PET-MAD's energies favour large dipoles more than r²SCAN's do, so it probably exaggerates differences between layers. The slab's free faces can set its gap. The melt's height is fixed by an assumed volume for each oxide, which the added thickness mostly repeats.", "note": "This is one small glass. Its step scatters from glass to glass by 0.6 to 1.2 V, depending on the layer, so only the mean of many is a prediction. A state's shares are as our DFT code divides it among the atoms, and another division would give other shares.", "caution": "Some of these results are doubtful; see the notes after them.", "zero_of_the_shifts": "The blank only adds HfO₂ to HfO₂, which should shift nothing, yet its vacuum step lies 0.26 ± 0.05 V from that of the stack with no layer, for an unknown cause. So the zero of these shifts is unsure by about that much, and those from the blank were mostly more negative than the measured ones.", "threshold_shift_of_all_cells_V": {"mean": -0.584, "standard_error": 0.072, "cells": 128, "mean_from_the_stack_with_no_layer": -0.319}, "r2SCAN": {"vacuum_step_hafnia_less_silica_eV": -1.52, "slab_gap_eV": 3.774, "highest_filled_state_shares": {"O": 0.95, "Si": 0.02, "Hf": 0.0, "Nd": 0.01, "Dy": 0.02}, "lowest_empty_state_shares": {"O": 0.38, "Si": 0.0, "Hf": 0.62, "Nd": 0.0, "Dy": 0.0}, "threshold_shift_V": -0.065, "largest_force_left_eV_per_angstrom": 0.102, "dopants": {"Dy": {"effective_coordination_number": 5.06, "oxygen_bond_angstrom": 2.234, "share_of_its_oxygens_on_Si": 0.73, "share_of_its_oxygens_on_Hf": 0.18}, "Nd": {"effective_coordination_number": 5.36, "oxygen_bond_angstrom": 2.369, "share_of_its_oxygens_on_Si": 0.62, "share_of_its_oxygens_on_Hf": 0.48}}, "Si_O_Si_bridges": 36, "oxygens_on_one_Si": 23, "O_O_bonds": 0}, "structure_from_the_learned_potentials": {"cell_angstrom": [10.5, 10.5, 29.0], "elements": "O O Si O O O O Si O O O Si O O O Si O Si Si O O O O O O O Si O Si Si O O O Si O O Si O Si O Si O O O O Si O O Si O Si O O O O Si O O Si O O Si Si O O Si Si O Si Si O O O Hf O Hf O Hf Hf Hf Hf Hf O O O O O Hf O O O O O O O Hf O Hf O Hf O Hf O O Hf O Hf O Hf O O O Hf O O O O Hf O O O O O Hf O Hf Hf O O O Hf O Hf O O O O Hf O Hf O O O O Nd O O Dy O O Nd O O Nd Nd O O Nd O O Nd O O Dy", "tags": "01110110011110011111010011011001010100000110011000001100011110110000110111122212122222121112121122212221112212111122212212121121121111112222212111111111111111111111", "positions_angstrom": [[8.967, 6.445, 8.074], [5.556, 3.813, 13.138], [9.194, 3.596, 11.174], [5.058, 6.683, 9.676], [9.405, 0.626, 7.96], [8.453, 10.354, 10.796], [9.212, 4.876, 10.177], [9.169, 3.607, 6.205], [5.308, 5.463, 5.247], [2.398, 2.384, 18.411], [6.882, 8.938, 12.561], [7.084, 10.468, 12.139], [4.436, 6.545, 13.609], [7.286, 8.563, 7.838], [1.901, 3.538, 7.487], [0.649, 8.986, 15.27], [1.686, 7.668, 11.176], [2.05, 4.303, 8.884], [8.658, 1.053, 9.402], [2.77, 9.574, 9.583], [4.008, 9.13, 7.327], [3.215, 3.827, 12.446], [6.119, 5.39, 7.679], [0.86, 5.498, 8.748], [7.398, 0.979, 13.296], [5.91, 0.266, 11.077], [3.455, 10.267, 8.322], [9.449, 2.17, 10.289], [5.531, 9.428, 16.753], [6.698, 5.622, 6.127], [3.082, 10.198, 5.165], [9.693, 8.664, 9.359], [2.336, 0.606, 7.499], [2.51, 9.031, 11.098], [7.866, 4.524, 5.78], [10.358, 3.725, 12.253], [9.377, 0.523, 6.333], [7.292, 7.122, 5.772], [1.704, 3.716, 5.885], [3.676, 7.601, 5.032], [1.979, 0.696, 5.904], [9.56, 9.361, 15.114], [3.941, 8.816, 11.886], [3.804, 6.419, 7.211], [4.608, 0.813, 8.845], [7.158, 4.452, 13.119], [3.622, 4.691, 9.012], [8.884, 2.026, 5.881], [8.414, 7.812, 8.749], [9.402, 3.874, 7.79], [4.685, 5.792, 8.402], [0.396, 0.261, 5.756], [1.699, 3.245, 10.032], [7.731, 3.59, 11.84], [2.661, 4.949, 5.322], [9.754, 5.168, 8.695], [0.123, 4.007, 5.523], [9.549, 8.214, 12.224], [3.899, 8.448, 18.824], [7.637, 3.954, 14.543], [7.722, 7.746, 10.266], [7.172, 8.71, 6.204], [8.972, 8.698, 10.858], [7.123, 1.533, 9.181], [8.358, 9.813, 5.835], [4.127, 9.036, 5.71], [3.829, 6.07, 5.628], [2.122, 2.226, 5.328], [4.532, 2.872, 12.244], [5.657, 1.346, 9.919], [5.762, 9.239, 5.538], [1.881, 10.322, 11.932], [0.416, 4.473, 20.282], [7.469, 3.117, 18.387], [0.49, 1.772, 20.138], [3.903, 9.413, 22.434], [0.401, 5.532, 23.914], [2.15, 1.576, 23.537], [3.617, 4.936, 14.202], [7.398, 4.169, 22.444], [5.838, 5.72, 19.849], [2.151, 6.828, 23.542], [9.141, 5.579, 21.962], [7.403, 7.976, 23.969], [9.139, 0.328, 21.951], [0.401, 7.974, 23.964], [3.948, 9.632, 19.991], [0.4, 4.166, 22.439], [7.458, 9.697, 20.285], [1.864, 4.907, 18.092], [7.383, 1.761, 19.909], [5.654, 8.298, 22.153], [5.402, 2.208, 18.188], [2.15, 5.578, 21.958], [0.349, 6.992, 19.971], [0.468, 8.574, 18.572], [7.398, 2.724, 23.966], [7.4, 9.415, 22.434], [9.147, 3.052, 22.15], [9.147, 5.849, 19.769], [9.15, 8.298, 22.15], [0.4, 9.414, 22.435], [7.395, 0.282, 23.908], [0.326, 3.111, 16.523], [7.573, 8.495, 18.59], [1.668, 10.161, 18.295], [9.146, 1.578, 23.536], [5.649, 3.052, 22.152], [2.218, 0.783, 19.826], [5.652, 5.58, 21.96], [3.972, 1.68, 20.311], [4.172, 1.552, 13.096], [0.503, 3.201, 18.576], [5.178, 7.491, 19.096], [3.902, 0.279, 23.907], [2.152, 3.049, 22.147], [0.401, 2.722, 23.959], [9.224, 0.584, 19.887], [5.648, 0.329, 21.948], [3.901, 7.973, 23.964], [9.162, 4.515, 18.244], [2.151, 8.299, 22.15], [5.055, 2.639, 10.722], [5.652, 6.828, 23.547], [5.919, 4.665, 18.164], [3.99, 3.614, 17.995], [5.648, 1.574, 23.537], [9.158, 7.259, 18.16], [7.446, 4.434, 20.289], [0.392, 0.281, 23.907], [5.617, 0.76, 19.807], [9.351, 1.968, 18.378], [2.0, 5.818, 19.854], [9.194, 9.811, 18.24], [1.374, 10.466, 15.301], [0.261, 9.67, 20.371], [7.397, 5.532, 23.924], [9.149, 6.829, 23.546], [3.897, 2.721, 23.966], [3.901, 4.165, 22.441], [2.148, 0.326, 21.954], [7.462, 6.98, 19.978], [3.9, 5.531, 23.916], [3.899, 4.809, 19.981], [6.091, 2.141, 15.054], [9.644, 6.415, 14.419], [2.524, 7.62, 19.002], [5.519, 7.268, 11.658], [6.126, 10.126, 18.117], [0.793, 8.028, 16.605], [7.945, 7.795, 14.406], [1.469, 8.231, 14.084], [4.059, 8.903, 17.258], [9.747, 1.148, 16.163], [3.312, 9.818, 13.94], [5.308, 10.29, 15.425], [1.751, 5.369, 14.369], [0.142, 5.459, 16.147], [7.628, 2.179, 16.612], [7.078, 6.019, 12.799], [1.49, 2.144, 11.85], [4.101, 3.91, 15.976], [6.702, 8.276, 16.633], [0.664, 6.676, 12.789]]}, "structure_after_r2SCAN": {"cell_angstrom": [10.5, 10.5, 29.0], "elements": "O O Si O O O O Si O O O Si O O O Si O Si Si O O O O O O O Si O Si Si O O O Si O O Si O Si O Si O O O O Si O O Si O Si O O O O Si O O Si O O Si Si O O Si Si O Si Si O O O Hf O Hf O Hf Hf Hf Hf Hf O O O O O Hf O O O O O O O Hf O Hf O Hf O Hf O O Hf O Hf O Hf O O O Hf O O O O Hf O O O O O Hf O Hf Hf O O O Hf O Hf O O O O Hf O Hf O O O O Nd O O Dy O O Nd O O Nd Nd O O Nd O O Nd O O Dy", "tags": "01110110011110011111010011011001010100000110011000001100011110110000110111122212122222121112121122212221112212111122212212121121121111112222212111111111111111111111", "positions_angstrom": [[8.967, 6.445, 8.074], [5.656, 3.836, 13.052], [9.266, 3.548, 11.166], [5.077, 6.702, 9.651], [9.405, 0.626, 7.96], [8.518, 10.354, 10.754], [9.323, 4.868, 10.216], [9.169, 3.607, 6.205], [5.308, 5.463, 5.247], [2.86, 2.221, 18.044], [7.042, 8.97, 12.507], [7.199, 10.497, 12.064], [4.594, 6.522, 13.46], [7.286, 8.563, 7.838], [1.901, 3.538, 7.487], [0.943, 8.919, 15.016], [1.776, 7.706, 11.056], [2.049, 4.318, 8.876], [8.685, 1.059, 9.378], [2.772, 9.604, 9.574], [4.008, 9.13, 7.327], [3.308, 3.736, 12.401], [6.119, 5.39, 7.679], [0.86, 5.498, 8.748], [7.564, 1.052, 13.163], [5.986, 0.245, 11.033], [3.455, 10.267, 8.322], [9.476, 2.171, 10.238], [5.966, 9.334, 16.417], [6.698, 5.622, 6.127], [3.082, 10.198, 5.165], [9.714, 8.654, 9.313], [2.336, 0.606, 7.499], [2.583, 9.071, 11.091], [7.866, 4.524, 5.78], [10.385, 3.546, 12.302], [9.377, 0.523, 6.333], [7.292, 7.122, 5.772], [1.704, 3.716, 5.885], [3.676, 7.601, 5.032], [1.979, 0.696, 5.904], [9.857, 9.294, 14.891], [4.037, 8.844, 11.837], [3.804, 6.419, 7.211], [4.608, 0.813, 8.845], [7.25, 4.497, 13.042], [3.626, 4.694, 9.007], [8.884, 2.026, 5.881], [8.414, 7.812, 8.749], [9.402, 3.874, 7.79], [4.685, 5.792, 8.402], [0.396, 0.261, 5.756], [1.687, 3.283, 10.027], [7.786, 3.601, 11.781], [2.661, 4.949, 5.322], [9.754, 5.168, 8.695], [0.123, 4.007, 5.523], [9.692, 8.176, 12.138], [4.38, 8.31, 18.487], [7.701, 4.031, 14.48], [7.756, 7.751, 10.267], [7.172, 8.71, 6.204], [9.038, 8.696, 10.822], [7.152, 1.518, 9.13], [8.358, 9.813, 5.835], [4.127, 9.036, 5.71], [3.829, 6.07, 5.628], [2.122, 2.226, 5.328], [4.659, 2.838, 12.199], [5.702, 1.323, 9.875], [5.762, 9.239, 5.538], [2.018, 10.387, 11.932], [0.889, 4.319, 19.917], [7.94, 2.987, 18.01], [0.968, 1.624, 19.75], [4.407, 9.275, 22.066], [0.906, 5.393, 23.546], [2.654, 1.438, 23.17], [3.839, 4.913, 14.094], [7.903, 4.031, 22.076], [6.329, 5.599, 19.495], [2.656, 6.69, 23.174], [9.645, 5.441, 21.595], [7.907, 7.838, 23.601], [9.643, 0.19, 21.583], [0.905, 7.836, 23.597], [4.457, 9.487, 19.659], [0.905, 4.027, 22.072], [7.962, 9.558, 19.918], [2.293, 4.773, 17.734], [7.852, 1.637, 19.545], [6.158, 8.16, 21.786], [5.859, 2.055, 17.774], [2.654, 5.44, 21.591], [0.826, 6.849, 19.624], [0.972, 8.436, 18.256], [7.903, 2.586, 23.599], [7.905, 9.276, 22.066], [9.652, 2.914, 21.783], [9.624, 5.7, 19.418], [9.654, 8.16, 21.782], [0.904, 9.276, 22.068], [7.9, 0.144, 23.541], [0.733, 2.997, 16.142], [8.054, 8.356, 18.229], [2.262, 9.946, 17.985], [9.651, 1.44, 23.169], [6.153, 2.914, 21.785], [2.705, 0.648, 19.469], [6.156, 5.442, 21.593], [4.466, 1.58, 19.932], [4.401, 1.524, 13.094], [0.982, 3.047, 18.164], [5.684, 7.371, 18.74], [4.406, 0.141, 23.539], [2.657, 2.911, 21.78], [0.905, 2.584, 23.592], [9.701, 0.454, 19.522], [6.152, 0.191, 21.581], [4.406, 7.835, 23.597], [9.62, 4.379, 17.878], [2.655, 8.161, 21.782], [5.133, 2.63, 10.669], [6.157, 6.69, 23.179], [6.404, 4.521, 17.836], [4.446, 3.469, 17.74], [6.153, 1.436, 23.169], [9.622, 7.083, 17.798], [7.942, 4.312, 19.936], [0.897, 0.143, 23.539], [6.102, 0.636, 19.444], [9.807, 1.826, 18.015], [2.464, 5.661, 19.494], [9.69, 9.667, 17.894], [1.653, 10.402, 15.125], [0.756, 9.55, 20.014], [7.902, 5.394, 23.557], [9.654, 6.691, 23.178], [4.402, 2.583, 23.599], [4.405, 4.027, 22.073], [2.652, 0.188, 21.586], [7.95, 6.852, 19.627], [4.405, 5.393, 23.548], [4.38, 4.674, 19.633], [6.299, 2.148, 14.908], [9.886, 6.326, 14.238], [3.03, 7.448, 18.676], [5.628, 7.318, 11.593], [6.603, 9.996, 17.774], [1.164, 7.909, 16.295], [8.244, 7.751, 14.143], [1.757, 8.22, 13.81], [4.523, 8.747, 16.918], [10.049, 1.053, 15.834], [3.576, 9.878, 13.844], [5.659, 10.255, 15.152], [1.977, 5.351, 14.246], [0.405, 5.401, 15.942], [8.046, 2.054, 16.261], [7.211, 6.057, 12.696], [1.605, 2.175, 11.842], [4.479, 3.807, 15.76], [7.14, 8.189, 16.257], [0.891, 6.607, 12.646]]}, "notes_on_the_results": {"known_limit": "Where our DFT code holds a lanthanide's 4f shell in the core, it uses pslibrary's PAW files with an added f projector. That projector was set by agreement with VASP, so a repeat in VASP isn't wholly independent. "}, "run_times": ["melt and quench of 2 cells with the learned potential PET-MAD, 64 runs (164 atoms): 2,217 to 6,336 s each on 4 vCPUs (AMD EPYC, Intel Xeon).", "r²SCAN relaxation in our DFT code, 128 runs (164 atoms): 153 to 1,060 s each on 16 vCPUs (AMD EPYC, Intel Xeon).", "HSE06 single point in our DFT code, 4 runs (164 atoms): 430 to 1,171 s each on 16 vCPUs (AMD EPYC, Intel Xeon)."]}